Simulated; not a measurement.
{"formula": "SrIn4", "space_group": "I4/mmm", "property": "shifts of the vibrations at Γ with pressure", "method": {"name": "harmonic modes at Γ, from force constants by perturbation theory in r²SCAN, in cells with 2% less and more volume, with the shape and atoms relaxed", "program": "The DFT code, with our own scripts for the modes and their slopes", "known_error": "In our only test on a metal, Sb, the slope was nearly twice the measured one, while in 14 insulators without moments, half of 62 measured slopes, all under 10 cm⁻¹ per GPa, were met within 0.4."}, "notes": ["A Grüneisen parameter is −d ln ν/d ln V, and a slope is that times the frequency over the bulk modulus, both at zero pressure and 0 K.", "A line whose frequency is imaginary or zero is given no shift.", "In our tests, two codes' Grüneisen parameters differed by up to 0.15 for lines above 170 cm⁻¹, and mostly by up to 0.4 for those from 90 to 150, and none under 90 was compared. For a line near 90 cm⁻¹ that pressure softens fast, they were −5.9 and −4.4.", "A negative frequency is an imaginary one.", "The k-points can move a metal's low modes far: in our tests a denser mesh raised one by half in one metal, and made a large imaginary one real in another."], "caution": "Some of these results are doubtful; see the notes after them.", "values": {"highest_mode_slope_cm-1_per_GPa": null, "highest_mode_gruneisen_parameter": null, "least_gruneisen_parameter_of_modes_from_50_cm-1": null, "modes": [{"frequency_cm-1": -26, "symmetry": "Eg", "allowed_in": "Raman", "gruneisen_parameter": null, "slope_cm-1_per_GPa": null, "kinetic_energy_and_motion": "In 100%"}, {"frequency_cm-1": 62, "symmetry": "A2u", "allowed_in": "infrared", "gruneisen_parameter": null, "slope_cm-1_per_GPa": null, "kinetic_energy_and_motion": "Sr 82%, In 18%"}, {"frequency_cm-1": 68, "symmetry": "Eu", "allowed_in": "infrared", "gruneisen_parameter": null, "slope_cm-1_per_GPa": null, "kinetic_energy_and_motion": "Sr 82%, In 18%"}, {"frequency_cm-1": 92, "symmetry": "B1g", "allowed_in": "Raman", "gruneisen_parameter": null, "slope_cm-1_per_GPa": null, "kinetic_energy_and_motion": "In 100%"}, {"frequency_cm-1": 119, "symmetry": "Eu", "allowed_in": "infrared", "gruneisen_parameter": null, "slope_cm-1_per_GPa": null, "kinetic_energy_and_motion": "In 98%"}, {"frequency_cm-1": 137, "symmetry": "A2u", "allowed_in": "infrared", "gruneisen_parameter": null, "slope_cm-1_per_GPa": null, "kinetic_energy_and_motion": "In 98%"}, {"frequency_cm-1": 138, "symmetry": "Eg", "allowed_in": "Raman", "gruneisen_parameter": null, "slope_cm-1_per_GPa": null, "kinetic_energy_and_motion": "In 100%"}, {"frequency_cm-1": 177, "symmetry": "A1g", "allowed_in": "Raman", "gruneisen_parameter": null, "slope_cm-1_per_GPa": null, "kinetic_energy_and_motion": "In 100%"}], "bulk_modulus_GPa": 41, "percent_change_of_axes_for_1_percent_of_volume": {"a": 0.37, "c": 0.27}}, "structure": {"cell": {"a": 4.905, "c": 12.128}, "sites": [["Sr", "2a", 0, 0, 0], ["In", "4d", 0, 0.5, 0.25], ["In", "4e", 0, 0, 0.3856]], "relaxed_in": "r²SCAN", "starting_structure": "a calculated one from the Materials Project"}, "ground_state": {"method": "r²SCAN", "program": "dft", "energy_above_hull_meV_per_atom": 0, "magnetic_order": "none"}, "notes_on_the_results": {"notes": ["If it's really a metal, free electrons largely hide the infrared lines.", "An imaginary frequency means that in r²SCAN the crystal would distort along that vibration. Moving the atoms along the vibration at 26i cm⁻¹ would lower the space group to C2/m, or further, depending on how its components are combined.", "No shift counts as a value, since the structure is unstable as calculated.", "Its harmonic spectrum, by frozen waves, has a mode of 21i cm⁻¹ at Γ, so the crystal may distort at 0 K, and all of this is for the undistorted structure."]}, "run_times": {"this_property": ["r²SCAN relaxation in a fixed cell, 5 runs (5 atoms, 576 k-points): from 10 s (1 step) to 18 s (3 steps) on 4 vCPUs (AMD EPYC), summing to 70 s.", "r²SCAN DFPT Γ-point phonons with their ground state, 3 runs (5 atoms, 576 k-points): 90 s to 2.0 min each on 16 vCPUs (AMD EPYC), summing to 5.2 min.", "Together these used 88 vCPU-minutes."]}}